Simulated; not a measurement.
{"material": "amorphous SiO₂/largely crystalline HfO₂ with an oxide layer of 75% Te and 25% Zr", "family": "dipole layers between amorphous silica and largely crystalline hafnia", "design": {"dopant": "Te", "codopant": "Zr", "share": 25}, "added_cations_1e14_per_cm2": {"Te": 5.44, "Zr": 1.81}, "method": "Learned potentials made this structure. NEP89 quenched the two films, and PET-MAD relaxed them, and then, with every mass set to 25 u, melted the middle of the stack at 5000 K, held it at 3200 K for 4.5 ps, cooled it to 1400 K in 9 ps and then to 100 K, and relaxed it. r²SCAN at 500 eV (PAW, Γ point, dipole correction) then relaxed it for up to 12 steps, towards 0.12 eV/Å. Atoms tagged 0 stayed where the potentials put them, and those tagged 2 moved as one body. The undoped stacks' and crystalline oxides' values were calculated beforehand in the DFT code, with the same PAW files. A threshold shift is the vacuum step of a blank, which is the same stack with a layer of HfO₂, less this stack's.", "check_against_measurements": "This method missed its check: for six elements, differences between mean shifts were 0.32 V off, where 0.25 was allowed and predicting no change gives 0.44. That supports a large change's direction, and not its size. The other quantities are unchecked. No measured shift was compared for Te. No measured shift was compared for Zr.", "limits": "There is no silicon channel, gate metal or fixed charge, and the layer was put at the interface by hand. The potentials have no explicit long-range electrostatics. PET-MAD's energies favour large dipoles more than r²SCAN's do, so it probably exaggerates differences between layers. The slab's free faces can set its gap. The melt's height is fixed by an assumed volume for each oxide, which the added thickness mostly repeats.", "note": "This is one small glass. Its step scatters from glass to glass by 0.6 to 1.2 V, depending on the layer, so only the mean of many is a prediction. A state's shares are as the DFT code divides it among the atoms, and another division would give other shares.", "zero_of_the_shifts": "The blank only adds HfO₂ to HfO₂, which should shift nothing, yet its vacuum step lies 0.26 ± 0.05 V from that of the stack with no layer, for an unknown cause. So the zero of these shifts is unsure by about that much, and those from the blank were mostly more negative than the measured ones.", "threshold_shift_of_all_cells_V": {"mean": -0.697, "standard_error": 0.067, "cells": 126, "mean_from_the_stack_with_no_layer": -0.439}, "r2SCAN": {"vacuum_step_hafnia_less_silica_eV": -1.926, "slab_gap_eV": 3.119, "highest_filled_state_shares": {"O": 0.7, "Si": 0.04, "Hf": 0.02, "Te": 0.24, "Zr": 0.0}, "lowest_empty_state_shares": {"O": 0.44, "Si": 0.0, "Hf": 0.08, "Te": 0.46, "Zr": 0.02}, "threshold_shift_V": 0.575, "largest_force_left_eV_per_angstrom": 0.075, "dopants": {"Te": {"effective_coordination_number": 3.41, "oxygen_bond_angstrom": 1.937, "share_of_its_oxygens_on_Si": 0.25, "share_of_its_oxygens_on_Hf": 0.6}, "Zr": {"effective_coordination_number": 5.28, "oxygen_bond_angstrom": 2.083, "share_of_its_oxygens_on_Si": 0.08, "share_of_its_oxygens_on_Hf": 0.83}}, "Si_O_Si_bridges": 44, "oxygens_on_one_Si": 8, "O_O_bonds": 0}, "structure_from_the_learned_potentials": {"cell_angstrom": [10.5, 10.5, 30.0], "elements": "O O O O Si O O Si O Si O Si O O O O O Si Si O O Si Si Si O Si O O O Si O O O Si Si O O O Si O Si O O Si O Si O O Si O O O O O Si O O O O O O Si O Si Si O O O Si O O Si O O Hf O O O O O Hf O Hf Hf O O O Hf Hf O Hf Hf O O Hf Hf O O O O O O O O O Hf O O Hf Hf O O O O O O O Hf O O O Hf Hf Hf O Hf Hf O O O Hf O O O Hf O O O Hf O Hf O Hf O O O O Te Te O O O O Te O O O O O Zr Te Zr Te O O O Te O", "tags": "111010101100111010101010011111110101000001110000000000011001110011110001112212122212112122222111111122121221212212112121112111222212211221112122111111111111111111111111", "positions_angstrom": [[5.29, 10.391, 15.436], [8.791, 5.945, 9.482], [9.79, 2.301, 12.2], [5.884, 2.443, 5.674], [0.657, 1.629, 11.658], [0.564, 1.267, 5.589], [0.687, 7.876, 12.097], [8.22, 1.629, 8.474], [1.011, 6.815, 9.697], [3.66, 5.421, 10.66], [4.979, 0.571, 7.44], [3.121, 4.092, 7.857], [9.852, 8.1, 14.671], [8.859, 9.305, 11.981], [6.797, 1.385, 17.322], [8.508, 2.124, 5.435], [0.126, 4.1, 17.085], [9.2, 8.319, 6.051], [1.373, 8.3, 9.165], [8.0, 7.351, 5.445], [5.728, 0.907, 10.06], [5.835, 0.018, 8.693], [1.031, 6.49, 11.284], [1.862, 1.843, 8.951], [3.276, 1.653, 5.805], [4.283, 7.864, 9.219], [8.488, 1.941, 9.994], [3.153, 4.966, 9.204], [10.455, 5.312, 11.496], [10.428, 9.233, 11.534], [8.111, 4.156, 11.321], [0.305, 9.27, 9.926], [7.012, 6.582, 7.722], [8.895, 5.527, 11.041], [3.934, 6.487, 6.344], [2.508, 5.976, 11.661], [9.583, 1.3, 7.671], [5.411, 6.386, 5.65], [4.66, 1.943, 6.624], [0.157, 7.94, 5.402], [6.974, 6.236, 6.121], [0.664, 0.065, 12.138], [3.185, 1.985, 9.905], [8.382, 2.59, 11.451], [1.915, 0.639, 7.86], [9.534, 1.0, 6.068], [1.792, 3.168, 7.989], [2.84, 7.321, 5.485], [8.152, 7.243, 8.683], [7.395, 0.229, 8.286], [2.162, 9.77, 5.599], [4.149, 7.168, 7.786], [7.429, 4.682, 5.803], [3.195, 5.057, 6.569], [1.643, 8.293, 5.982], [4.492, 1.619, 12.219], [7.744, 8.273, 9.811], [9.048, 9.944, 5.8], [7.467, 2.858, 7.716], [8.325, 6.614, 12.071], [4.133, 4.038, 11.378], [5.896, 0.951, 11.673], [4.41, 3.12, 7.713], [1.981, 0.748, 6.214], [3.44, 2.552, 11.417], [0.669, 1.701, 10.025], [5.372, 9.028, 9.064], [1.991, 2.426, 12.164], [7.337, 3.072, 6.108], [9.196, 7.953, 7.654], [1.437, 8.235, 7.579], [2.367, 1.749, 16.253], [9.271, 6.376, 18.953], [0.552, 8.869, 20.798], [2.192, 0.605, 24.17], [0.44, 7.003, 24.594], [0.503, 7.97, 17.21], [2.196, 9.851, 22.586], [7.133, 0.669, 19.989], [5.693, 9.859, 22.582], [9.191, 0.606, 24.168], [5.693, 7.332, 22.783], [1.122, 7.844, 15.428], [5.692, 0.608, 24.167], [5.628, 8.512, 18.958], [4.422, 4.24, 16.819], [5.692, 2.082, 22.777], [8.086, 8.475, 15.354], [7.444, 8.445, 23.066], [7.443, 4.563, 24.539], [5.692, 5.858, 24.171], [0.444, 3.191, 23.068], [3.944, 4.562, 24.543], [2.237, 3.637, 18.712], [0.395, 2.468, 18.644], [7.52, 2.487, 18.885], [7.354, 5.987, 20.584], [9.17, 3.63, 19.03], [2.378, 8.724, 18.929], [8.746, 2.553, 15.442], [0.443, 4.561, 24.539], [9.193, 7.327, 22.773], [9.034, 8.932, 18.868], [7.446, 7.005, 24.593], [7.475, 8.741, 20.87], [7.443, 3.195, 23.065], [2.193, 7.324, 22.78], [4.196, 0.618, 20.188], [3.941, 8.443, 23.07], [9.23, 4.966, 20.503], [7.443, 9.813, 24.541], [0.441, 9.81, 24.537], [7.423, 3.43, 20.886], [2.193, 2.074, 22.778], [9.293, 1.195, 18.825], [3.951, 8.649, 20.966], [3.94, 7.004, 24.598], [5.7, 4.709, 20.47], [9.194, 2.077, 22.778], [0.978, 1.46, 17.026], [3.821, 3.459, 20.932], [2.108, 4.852, 20.463], [3.942, 3.194, 23.068], [7.513, 7.413, 19.029], [2.934, 8.697, 15.088], [3.75, 2.245, 19.124], [2.192, 5.854, 24.171], [5.692, 4.61, 22.584], [3.942, 1.754, 24.594], [3.944, 9.812, 24.543], [3.871, 7.375, 19.009], [7.442, 1.756, 24.592], [9.19, 9.854, 22.583], [0.489, 3.505, 20.824], [5.654, 9.792, 20.495], [9.194, 4.604, 22.582], [0.442, 1.752, 24.597], [1.726, 1.241, 19.698], [0.457, 7.553, 19.146], [7.002, 7.969, 13.876], [9.192, 5.857, 24.165], [5.897, 5.924, 18.602], [0.444, 8.44, 23.065], [2.195, 4.603, 22.587], [6.094, 10.063, 12.403], [2.901, 8.595, 9.676], [1.582, 5.978, 15.377], [8.932, 10.285, 20.209], [9.04, 4.306, 16.042], [2.583, 0.837, 14.904], [7.454, 7.465, 16.976], [8.057, 10.454, 15.358], [5.586, 3.175, 19.094], [5.628, 5.663, 16.709], [3.984, 6.732, 17.052], [0.492, 6.087, 20.751], [2.022, 6.155, 18.722], [7.094, 1.948, 12.171], [4.655, 6.694, 10.34], [2.295, 10.002, 20.465], [7.203, 8.209, 11.865], [2.364, 4.901, 16.809], [3.862, 10.091, 14.242], [2.333, 3.267, 15.724], [3.581, 1.507, 17.312], [7.478, 4.176, 17.187], [6.875, 1.377, 15.471], [3.982, 5.944, 20.428]]}, "structure_after_r2SCAN": {"cell_angstrom": [10.5, 10.5, 30.0], "elements": "O O O O Si O O Si O Si O Si O O O O O Si Si O O Si Si Si O Si O O O Si O O O Si Si O O O Si O Si O O Si O Si O O Si O O O O O Si O O O O O O Si O Si Si O O O Si O O Si O O Hf O O O O O Hf O Hf Hf O O O Hf Hf O Hf Hf O O Hf Hf O O O O O O O O O Hf O O Hf Hf O O O O O O O Hf O O O Hf Hf Hf O Hf Hf O O O Hf O O O Hf O O O Hf O Hf O Hf O O O O Te Te O O O O Te O O O O O Zr Te Zr Te O O O Te O", "tags": "111010101100111010101010011111110101000001110000000000011001110011110001112212122212112122222111111122121221212212112121112111222212211221112122111111111111111111111111", "positions_angstrom": [[5.327, 10.592, 15.369], [8.804, 5.949, 9.476], [9.806, 2.305, 12.204], [5.884, 2.443, 5.674], [0.675, 1.631, 11.661], [0.564, 1.267, 5.589], [0.699, 7.883, 12.079], [8.22, 1.629, 8.474], [1.014, 6.815, 9.687], [3.669, 5.426, 10.648], [4.979, 0.571, 7.44], [3.121, 4.092, 7.857], [9.984, 8.258, 14.63], [8.874, 9.324, 11.946], [6.818, 1.507, 17.31], [8.508, 2.124, 5.435], [0.236, 4.244, 17.086], [9.2, 8.319, 6.051], [1.383, 8.3, 9.161], [8.0, 7.351, 5.445], [5.734, 0.933, 10.044], [5.835, 0.018, 8.693], [1.046, 6.495, 11.272], [1.862, 1.843, 8.951], [3.276, 1.653, 5.805], [4.29, 7.862, 9.217], [8.5, 1.952, 9.99], [3.14, 4.963, 9.206], [10.474, 5.316, 11.494], [10.448, 9.243, 11.518], [8.13, 4.168, 11.337], [0.317, 9.277, 9.913], [7.012, 6.582, 7.722], [8.919, 5.533, 11.032], [3.934, 6.487, 6.344], [2.527, 5.995, 11.652], [9.583, 1.3, 7.671], [5.411, 6.386, 5.65], [4.66, 1.943, 6.624], [0.157, 7.94, 5.402], [6.974, 6.236, 6.121], [0.69, 0.068, 12.139], [3.189, 1.983, 9.902], [8.403, 2.599, 11.445], [1.915, 0.639, 7.86], [9.534, 1.0, 6.068], [1.792, 3.168, 7.989], [2.84, 7.321, 5.485], [8.152, 7.243, 8.683], [7.395, 0.229, 8.286], [2.162, 9.77, 5.599], [4.149, 7.168, 7.786], [7.429, 4.682, 5.803], [3.195, 5.057, 6.569], [1.643, 8.293, 5.982], [4.522, 1.646, 12.206], [7.734, 8.267, 9.818], [9.048, 9.944, 5.8], [7.467, 2.858, 7.716], [8.348, 6.63, 12.052], [4.144, 4.047, 11.373], [5.921, 0.97, 11.65], [4.41, 3.12, 7.713], [1.981, 0.748, 6.214], [3.451, 2.564, 11.404], [0.675, 1.707, 10.031], [5.372, 9.033, 9.07], [2.011, 2.428, 12.167], [7.337, 3.072, 6.108], [9.196, 7.953, 7.654], [1.437, 8.235, 7.579], [2.43, 1.879, 16.218], [9.384, 6.529, 18.925], [0.666, 9.018, 20.742], [2.298, 0.764, 24.132], [0.545, 7.163, 24.556], [0.637, 8.111, 17.169], [2.301, 10.011, 22.548], [7.24, 0.817, 19.966], [5.799, 10.018, 22.544], [9.297, 0.765, 24.13], [5.798, 7.491, 22.745], [1.247, 7.988, 15.383], [5.798, 0.768, 24.129], [5.742, 8.652, 18.926], [4.464, 4.418, 16.881], [5.798, 2.241, 22.739], [8.217, 8.576, 15.337], [7.549, 8.605, 23.028], [7.549, 4.722, 24.501], [5.798, 6.017, 24.133], [0.55, 3.35, 23.03], [4.049, 4.722, 24.505], [2.324, 3.782, 18.694], [0.496, 2.604, 18.645], [7.614, 2.64, 18.828], [7.454, 6.138, 20.542], [9.274, 3.768, 19.019], [2.502, 8.892, 18.883], [8.882, 2.616, 15.543], [0.548, 4.72, 24.502], [9.299, 7.486, 22.736], [9.106, 9.09, 18.799], [7.551, 7.165, 24.555], [7.581, 8.893, 20.829], [7.549, 3.355, 23.028], [2.298, 7.483, 22.742], [4.312, 0.753, 20.091], [4.047, 8.603, 23.032], [9.335, 5.119, 20.471], [7.548, 9.973, 24.503], [0.547, 9.97, 24.499], [7.526, 3.587, 20.85], [2.298, 2.234, 22.741], [9.374, 1.325, 18.761], [4.058, 8.8, 20.927], [4.046, 7.163, 24.56], [5.8, 4.856, 20.433], [9.299, 2.236, 22.741], [1.06, 1.609, 17.025], [3.925, 3.607, 20.892], [2.224, 5.002, 20.43], [4.048, 3.354, 23.03], [7.613, 7.544, 18.981], [3.072, 8.804, 15.008], [3.863, 2.402, 19.061], [2.298, 6.014, 24.134], [5.798, 4.769, 22.546], [4.047, 1.914, 24.556], [4.049, 9.972, 24.505], [3.979, 7.532, 18.969], [7.547, 1.915, 24.554], [9.296, 10.014, 22.545], [0.594, 3.66, 20.801], [5.762, 9.937, 20.454], [9.299, 4.763, 22.544], [0.548, 1.912, 24.56], [1.834, 1.4, 19.689], [0.572, 7.696, 19.1], [7.125, 8.048, 13.888], [9.298, 6.016, 24.128], [5.988, 6.06, 18.555], [0.549, 8.6, 23.027], [2.3, 4.762, 22.549], [6.106, 10.069, 12.36], [2.908, 8.586, 9.687], [1.674, 6.118, 15.339], [9.031, 10.434, 20.14], [9.142, 4.385, 16.04], [2.6, 0.914, 14.905], [7.548, 7.538, 16.927], [8.101, 10.547, 15.403], [5.694, 3.32, 19.075], [5.673, 5.82, 16.669], [4.116, 6.944, 16.991], [0.607, 6.235, 20.711], [2.149, 6.309, 18.689], [7.116, 1.956, 12.168], [4.675, 6.689, 10.325], [2.411, 10.155, 20.424], [7.241, 8.222, 11.852], [2.404, 5.022, 16.77], [3.907, 10.245, 14.175], [2.413, 3.397, 15.68], [3.656, 1.654, 17.266], [7.604, 4.275, 17.184], [6.938, 1.473, 15.472], [4.094, 6.1, 20.393]]}, "run_times": ["melt and quench of 2 cells with the learned potential PET-MAD, 64 runs (168 atoms): 2,189 to 7,628 s each on 4 vCPUs (AMD EPYC, Intel Xeon).", "r²SCAN relaxation, 128 runs (168 atoms): 124 to 956 s each on 16 vCPUs (AMD EPYC, Intel Xeon).", "HSE06 single point, 3 runs (168 atoms): 392 to 545 s each on 16 vCPUs (AMD EPYC)."]}